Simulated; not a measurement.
{"formula": "Cu2P7", "space_group": "C2/m", "property": "point defect", "of": {"defect": "C on P's site", "site": ["P", "8j", 0.1195, 0.3425, 0.1692]}, "method": {"name": "HSE06 supercell at one k-point, with the atoms held where r²SCAN left them after a search in PBEsol, and corrected for its size", "program": "VASP 6.6.1, with our DFT code for the band gap and the permittivities, and pydefect 0.10.1 for the correction"}, "notes": ["Only the nearest neighbours are listed, so longer bonds may be left out.", "A shallow level's depth isn't the hybrid's own, since the model takes its mass and permittivity from the study in r²SCAN."], "caution": "Some of these results are doubtful; see the notes after them.", "structure": {"cell": {"a": 12.646, "b": 7.243, "c": 14.646, "beta": 107.51}, "sites": [["Cu", "4i", 0.0337, 0, 0.3557], ["Cu", "4i", 0.1562, 0, 0.9669], ["Cu", "4i", 0.2813, 0, 0.5732], ["Cu", "4i", 0.3809, 0, 0.2061], ["P", "4i", 0.1042, 0, 0.796], ["P", "4i", 0.2233, 0, 0.4074], ["P", "4i", 0.3462, 0, 0.0442], ["P", "4i", 0.472, 0, 0.6445], ["P", "8j", 0.0192, 0.2538, 0.5781], ["P", "8j", 0.0924, 0.2646, 0.0181], ["P", "8j", 0.1195, 0.3425, 0.1692], ["P", "8j", 0.2017, 0.2422, 0.6225], ["P", "8j", 0.2053, 0.2346, 0.7758]], "relaxed_in": "r²SCAN", "starting_structure": "a calculated one from the Materials Project"}, "values": {"host_band_gap_eV": 1.29, "stable_charges": [0, -1], "transition_levels": [{"charges": "0/-1", "above_valence_band_eV": 0.04, "below_conduction_band_eV": 1.24, "kind": "shallow acceptor"}]}, "ground_state": {"method": "r²SCAN", "program": "our DFT code", "energy_above_hull_meV_per_atom": 0, "magnetic_order": "none"}, "notes_on_the_results": {"notes": ["Charges from +1 to −1 were calculated, in a supercell of 108 atoms whose images lie 12.6 Å apart. There, at one mean-value k-point, away from Γ, VASP relaxed nine defect structures with PBEsol, and then, with r²SCAN, the best at each charge that the defect held. A relaxation stops, often at its first step in the second functional, once it is predicted to gain under 4 meV more in the first or 8 meV in the second, and that gain is counted. One that runs out of steps may have up to 50 meV left. The size correction (after Kumagai and Oba) uses a static permittivity of 12.8 to 13.3 by axis. Of three sites it is on the one that is lowest at a charge of −1, by 0.02 and 0.23 eV in PBEsol. Its other charges were started only there, and on another site its levels may differ. Of the nine sites that P has, only three were calculated.", "VASP then ran HSE06 on two of the defect's structures and on the perfect cell, with the atoms held. Those are the states that were stable in r²SCAN or might become so, and the hybrid hasn't tested any other charge. The valence-band top is the perfect cell's highest level, moved by r²SCAN's step from its k-point to the true top, and the gap of 1.3 eV is HSE06's by our DFT code.", "As the Fermi level rises through the gap, the defect's charge goes from 0 to −1. (0/−1) is shallow: no deeper state of its hole was found, and a hydrogen-like model with a calculated band mass of 0.55 free-electron masses binds it by roughly 0.043 eV. No positive state was found to be stable in the gap.", "Counting from the valence-band top, the study from r²SCAN's energies, in the same gap, has (0/−1) shallow, about 0.043 eV from the valence-band top by a hydrogen-like model.", "At a charge of −1, it has 3 P at 1.77 to 1.81 Å, where P had 3 P at 2.19 to 2.28 Å, and lies 0.6 Å off the site.", "In HSE06 some of the charge is in a band at a charge of 0, so that state is left out.", "These further numbers aren't settled. A state at a charge of 0 isn't counted, since some of the charge is in a band. If it is counted, then by HSE06's own states, at 0 and −1, (0/−1) lies 0.11 eV inside the valence band. The energy of so spread a hole depends on the cell. At its one k-point, the perfect crystal's highest filled level lies 0.31 eV below the valence-band top, and the hole gains up to 0.07 eV by exchange with itself.", "The remaining notes are on the crystal's structure and ground state.", "At its size, the gap in r²SCAN is typically 20 to 40% too narrow, by our tests, and can be under half the real one."], "on_the_method": {"known_error": "Only two deep acceptors' levels were checked, which were 0.06 and 0.13 eV deeper than measured."}}, "run_times": {"this_property": ["Our DFT code, r²SCAN single point (36 atoms, 15 k-points): 27 s on 4 vCPUs (Intel Xeon Platinum 8223CL).", "Our DFT code, HSE06 single point with band energies (36 atoms, 30 k-points, bands at 1 k-point): 8.2 min on 32 vCPUs (Intel Xeon).", "Our DFT code, r²SCAN single point with band energies (36 atoms, 32 k-points, bands at 4 k-points): 19 s on 4 vCPUs (AMD EPYC 9R45).", "Our DFT code, r²SCAN DFPT Γ-point phonons, permittivity and Born charges with their ground state (36 atoms, 64 k-points, further k-points of its own for the field's response): 10 min on 16 vCPUs (Intel Xeon 6975P-C).", "pydefect, finite-size charge corrections, 9 runs: 2 to 3 s each on 4 vCPUs, summing to 23 s.", "Its runs, timed or not, include those on the perfect crystal, and the semilocal search for the defect's structures."]}}